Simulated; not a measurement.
{"formula": "Ti2CoIr2CuGa2", "space_group": "P-4m2", "property": "orbital make-up of the electronic states", "method": {"name": "r²SCAN, with Löwdin's projections of the states", "program": "our DFT code", "known_error": "In our tests on 61 crystals, our DFT code and VASP agreed within 0.05 eV on a centre and 1 point on a share nine times in ten, but another choice of orbitals often changes a share by 10 to 60% of itself, and typically moves a centre by 0.1 eV, or by 0.3 for an early metal's d and 0.7 for a metal's p."}, "notes": ["Our DFT code projects the states on free atoms' orbitals, made orthogonal by Löwdin's method, and our own script averages over energy, so counts and shares are approximate.", "A shell's centre is the mean energy of the middle 80% of its filled states, over all its element's atoms, and its marks are the means around their 10% and 90% points. Its count includes its share of the bonds, so a formally empty shell has one too.", "Energies are from the Fermi level, and states are counted down to −12 eV, or −17 for Ti 3d, Ga 4s and Ga 4p. A shell may have gaps between its marks, so its centre is a mean and needn't be a level. Weight in a distant band can pull a mark far out, and the centre too.", "Densities of states are of both spins, and are converged to about 5%, except beside narrow peaks and in dips. Those at the Fermi level are averaged over about 0.1 eV, so beside a steep edge they take in its tail.", "The rest of the states lies in shells that aren't named, such as most elements' outer s, or in no orbital, as between the atoms. Most metals' empty p shells aren't projected on, so their neighbours' counts and shares take in part of that weight.", "These states are calculated without spin–orbit coupling, which would split Ir 5d.", "The remaining notes are on the crystal's structure and ground state.", "r²SCAN puts the magnetic metals Cr, Fe and Co too low in energy beside many of their compounds, so one that has been made can seem unstable, most of all where that element is among its competing phases.", "r²SCAN can give a metal moments that are too large, or that the real one lacks, and can choose the wrong order."], "values": {"filled_shells": {"Ti 3d": {"electrons_per_atom": 2.9, "centre_eV": -2.65, "lower_mark_eV": -5.6, "upper_mark_eV": -0.5}, "Co 3d": {"electrons_per_atom": 7.8, "centre_eV": -2.4, "lower_mark_eV": -4.2, "upper_mark_eV": -1.2}, "Ir 5d": {"electrons_per_atom": 8.0, "centre_eV": -3.41, "lower_mark_eV": -5.3, "upper_mark_eV": -1.6}, "Cu 3d": {"electrons_per_atom": 9.7, "centre_eV": -3.54, "lower_mark_eV": -4.6, "upper_mark_eV": -2.3}, "Ga 4s": {"electrons_per_atom": 1.2, "centre_eV": -7.86, "lower_mark_eV": -9.6, "upper_mark_eV": -2.8}, "Ga 4p": {"electrons_per_atom": 2.7, "centre_eV": -4.03, "lower_mark_eV": -6.6, "upper_mark_eV": -0.9}}, "states_at_the_fermi_level_per_eV_per_atom": 0.55, "mean_states_per_eV_per_atom_in_ranges_from_the_fermi_level": {"−1.5 to 0 eV": 0.55, "−0.3 to 0 eV": 0.49, "0 to 0.3 eV": 0.55, "0 to 1.5 eV": 0.55}, "shares_at_the_fermi_level_percent": {"Ti 3d": 40, "Ir 5d": 18, "Ga 4p": 16, "Co 3d": 11, "Cu 3d": 6, "Ga 4s": 1, "the rest": 8}, "states_at_the_fermi_level_per_eV_per_atom_of_its_element": {"Ti 3d": 0.87, "Co 3d": 0.47, "Ir 5d": 0.4, "Cu 3d": 0.27, "Ga 4s": 0.032, "Ga 4p": 0.35}}, "structure": {"cell": {"a": 4.266, "c": 6.047}, "sites": [["Ti", "2g", 0, 0.5, 0.2458], ["Co", "1a", 0, 0, 0], ["Ir", "1b", 0.5, 0.5, 0], ["Ir", "1d", 0, 0, 0.5], ["Cu", "1c", 0.5, 0.5, 0.5], ["Ga", "2g", 0, 0.5, 0.7512]], "relaxed_in": "r²SCAN", "starting_structure": "a calculated one from the Open Quantum Materials Database"}, "ground_state": {"method": "r²SCAN", "program": "our DFT code", "energy_above_hull_meV_per_atom": 26, "magnetic_order": "antiferromagnetic"}, "notes_on_the_results": {"notes": ["Within 1.5 eV of the Fermi level the density of states, per eV and atom and averaged over about 0.1 eV, is highest (1.49) at +1.40 eV. Unaveraged, it is under 0.002, as in a gap or a very light band, from about +0.58 to +0.83 eV."]}, "run_times": {"this_property": ["Our DFT code, r²SCAN single point with density of states (16 atoms, 6×6×6 k-mesh, 11×11×11 k-mesh for the density of states, spin-polarised): 2.1 min on 16 vCPUs (AMD EPYC)."]}}